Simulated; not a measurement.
{"formula": "Fr2AsCl5", "space_group": "I4mm", "property": "electric field gradients and quadrupole couplings", "method": {"name": "r²SCAN+rVV10", "program": "dft", "known_error": "In our tests on 74 crystals, 83 quadrupole couplings of various elements lay typically 10% from the measured ones, and within 25% four times in five, though small ones can be far off."}, "notes": ["The gradients are for atoms at rest. Vzz is the tensor's principal value of largest size. A coupling is the size of eQVzz/h, for the isotope's tabulated quadrupole moment Q (Stone, IAEA, INDC(NDS)-0833, 2021). A site's number counts its element's sites in the structure's order.", "We haven't compared a gradient at Fr with measurement, so the known error doesn't cover it.", "The values leave out spin–orbit coupling.", "The remaining notes are on the crystal's structure and ground state.", "Nearly all the compounds of Fr from which the hull is built are copies of like elements' compounds, so a missing competing phase is likelier than usual.", "The gap of a halide in r²SCAN+rVV10 is typically 25 to 35% too narrow, by our tests."], "values": {"sites": {"Fr": {"Vzz_1e21_V_per_m2": 7.97, "asymmetry": 0.35}, "As": {"Vzz_1e21_V_per_m2": -7.97, "asymmetry": 0.0, "isotope": "75As", "quadrupole_coupling_size_MHz": 59.9, "highest_NQR_line_MHz": 30.0}, "Cl1": {"Vzz_1e21_V_per_m2": 26.2, "asymmetry": 0.0, "Vzz_axis": "along c (towards a neighbouring As)", "isotope": "35Cl", "quadrupole_coupling_size_MHz": 51.8, "highest_NQR_line_MHz": 25.9}, "Cl2": {"Vzz_1e21_V_per_m2": 12.7, "asymmetry": 0.09, "Vzz_axis": "at right angles to c (towards a neighbouring As)", "isotope": "35Cl", "quadrupole_coupling_size_MHz": 25.1, "highest_NQR_line_MHz": 12.6}}}, "structure": {"cell": {"a": 7.686, "c": 9.461}, "sites": [["Fr", "4b", 0, 0.5, 0], ["As", "2a", 0, 0, 0.2427], ["Cl", "2a", 0, 0, 0.0088], ["Cl", "8c", 0.2301, 0.2301, 0.2499]], "relaxed_in": "r²SCAN+rVV10", "starting_structure": "a guess, made by putting other elements into another crystal's structure, with its cell estimated from like compounds, by learned potentials and a fit to DFT's volumes"}, "ground_state": {"method": "r²SCAN+rVV10", "program": "dft", "energy_above_hull_meV_per_atom": 40, "magnetic_order": "none"}, "notes_on_the_results": {"notes": ["By Löwdin's projections, Cl1's p orbital along the axis of Vzz holds 1.44 electrons, and the two across it 1.93 each on average; Cl2's p orbital along the axis of Vzz holds 1.67 electrons, and the two across it 1.94 each on average. These counts move charge from anions to cations, so they compare only between sites with like neighbours, and to about 0.03 electron. In our tests such counts followed large changes of a gradient, but not always those of about 10%."]}, "run_times": {"this_property": ["r²SCAN+rVV10 single point with electric field gradients (8 atoms, 5×5×5 k-mesh): 28 s on 4 vCPUs (Intel Xeon).", "r²SCAN+rVV10 single point (8 atoms, 5×5×5 k-mesh): 36 s on 4 vCPUs (Intel Xeon).", "Together these used 4.3 vCPU-minutes."]}}